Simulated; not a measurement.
{"formula": "LaRuGa4", "space_group": "Pmma", "property": "plasma frequency and Fermi velocity", "method": {"name": "r²SCAN", "program": "The DFT code and BoltzTraP2 26.3.1", "known_error": "In our tests on 28 metals, its plasma frequencies missed the measured ones by 13% in the median and were mostly too high, most of all in the magnets Fe and FeSn, at 1.7 and 2.6 times the measured."}, "notes": ["BoltzTraP2 interpolated the bands from 168 irreducible k-points. The sums over the Fermi surface are at 300 K, without spin–orbit coupling. The plasma frequency is Drude's, unscreened. All electrons are taken to have one mean free path λ, which isn't calculated. Correlations that make electrons heavier are left out."], "values": {"plasma_frequency_eV": 3.43, "rms_fermi_velocity_1e5_m_per_s": 4.78, "resistivity_times_mean_free_path_1e-16_ohm_m2": 20.9, "lowest_plasma_frequency_eV": 2.95, "highest_plasma_frequency_eV": 4.13, "resistivity_times_mean_free_path_along_best_axis_1e-16_ohm_m2": 14.8, "resistivity_times_mean_free_path_along_worst_axis_1e-16_ohm_m2": 26.5}, "structure": {"cell": {"a": 7.712, "b": 4.173, "c": 7.083}, "sites": [["La", "2e", 0.25, 0, 0.371], ["Ru", "2e", 0.25, 0, 0.8051], ["Ga", "2a", 0, 0, 0], ["Ga", "2f", 0.25, 0.5, 0.0406], ["Ga", "4j", 0.0688, 0.5, 0.6903]], "relaxed_in": "r²SCAN", "starting_structure": "a calculated one from the Alexandria database"}, "ground_state": {"method": "r²SCAN", "program": "dft", "energy_above_hull_meV_per_atom": 48, "magnetic_order": "none"}, "notes_on_the_results": {"notes": ["The plasma frequency is 4.13 eV along b, 3.08 along c and 2.95 along a, with a root mean square of 3.43. On their own k-mesh, these sums have 0.37 states per eV and atom at the Fermi level.", "The resistivity times λ is 14.8 × 10⁻¹⁶ Ω m² along b, 26.1 along c and 26.5 along a, with a harmonic mean of 20.9."]}, "run_times": {"this_property": ["r²SCAN single point with band energies, 3 runs (12 atoms, 224 k-points): from 11 s (bands at 69 k-points) to 22 s (bands at 320 k-points) on 16 vCPUs (AMD EPYC), summing to 47 s.", "BoltzTraP2, band interpolation and Boltzmann transport, 2 runs (12 atoms): 4 s (8 bands, 69 irreducible k-points) and 5 s (7 bands, 168 irreducible k-points) on 4 vCPUs (AMD EPYC).", "Together these used 13 vCPU-minutes."]}}